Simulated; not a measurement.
{"material": "amorphous SiO₂/largely crystalline HfO₂ with an oxide layer of 75% Tl and 25% La", "family": "dipole layers between amorphous silica and largely crystalline hafnia", "design": {"dopant": "Tl", "codopant": "La", "share": 25}, "added_cations_1e14_per_cm2": {"La": 1.81, "Tl": 5.44}, "method": "Learned potentials made this structure. NEP89 quenched the two films, and PET-MAD relaxed them, and then, with every mass set to 25 u, melted the middle of the stack at 5000 K, held it at 3200 K for 4.5 ps, cooled it to 1400 K in 9 ps and then to 100 K, and relaxed it. r²SCAN at 500 eV (PAW, Γ point, dipole correction) then relaxed it for up to 12 steps, towards 0.12 eV/Å. Atoms tagged 0 stayed where the potentials put them, and those tagged 2 moved as one body. The undoped stacks' and crystalline oxides' values were calculated beforehand in the DFT code, with the same PAW files. A threshold shift is the vacuum step of a blank, which is the same stack with a layer of HfO₂, less this stack's.", "check_against_measurements": "This method missed its check: for six elements, differences between mean shifts were 0.32 V off, where 0.25 was allowed and predicting no change gives 0.44. That supports a large change's direction, and not its size. The other quantities are unchecked. No measured shift was compared for Tl.", "limits": "There is no silicon channel, gate metal or fixed charge, and the layer was put at the interface by hand. The potentials have no explicit long-range electrostatics. PET-MAD's energies favour large dipoles more than r²SCAN's do, so it probably exaggerates differences between layers. The slab's free faces can set its gap. The melt's height is fixed by an assumed volume for each oxide, which the added thickness mostly repeats.", "note": "This is one small glass. Its step scatters from glass to glass by 0.6 to 1.2 V, depending on the layer, so only the mean of many is a prediction. A state's shares are as the DFT code divides it among the atoms, and another division would give other shares.", "zero_of_the_shifts": "The blank only adds HfO₂ to HfO₂, which should shift nothing, yet its vacuum step lies 0.26 ± 0.05 V from that of the stack with no layer, for an unknown cause. So the zero of these shifts is unsure by about that much, and those from the blank were mostly more negative than the measured ones.", "threshold_shift_of_all_cells_V": {"mean": -1.09, "standard_error": 0.087, "cells": 125, "mean_from_the_stack_with_no_layer": -0.82}, "r2SCAN": {"vacuum_step_hafnia_less_silica_eV": 1.683, "slab_gap_eV": 1.868, "highest_filled_state_shares": {"Si": 0.0, "O": 0.64, "Hf": 0.02, "Tl": 0.32, "La": 0.01}, "lowest_empty_state_shares": {"Si": 0.33, "O": 0.66, "Hf": 0.0, "Tl": 0.01, "La": 0.0}, "threshold_shift_V": -3.478, "largest_force_left_eV_per_angstrom": 0.289, "dopants": {"La": {"effective_coordination_number": 5.39, "oxygen_bond_angstrom": 2.437, "share_of_its_oxygens_on_Si": 0.2, "share_of_its_oxygens_on_Hf": 0.8}, "Tl": {"effective_coordination_number": 2.65, "oxygen_bond_angstrom": 2.504, "share_of_its_oxygens_on_Si": 0.13, "share_of_its_oxygens_on_Hf": 0.87}}, "Si_O_Si_bridges": 46, "oxygens_on_one_Si": 3, "O_O_bonds": 0}, "structure_from_the_learned_potentials": {"cell_angstrom": [10.5, 10.5, 29.0], "elements": "Si O O Si O O Si O O O O O O O O O O O Si Si O Si O O O O Si Si O O Si O O Si Si O Si O Si Si O O O O Si Si O O O O O O O Si Si O O O Si Si Si O O Si O O O Si O O O Si O O O O Hf O O O O Hf O O O O Hf O O O O O O Hf O Hf O O Hf O O O O Hf Hf Hf Hf Hf O Hf Hf Hf Hf O Hf Hf Hf O Hf O O O O Hf O Hf O O O O O O O O O O Hf O O Hf O Hf O O O Tl Tl Tl La O O O O Tl La Tl O Tl", "tags": "00100110100011011001000010011011101100100111100001101101110010010111010111121121111211222212122221221222112121112122112211122111221212221122211211111111111111", "positions_angstrom": [[9.808, 4.388, 5.913], [6.827, 3.411, 7.707], [9.487, 5.539, 14.207], [0.954, 9.727, 6.361], [6.502, 7.398, 5.365], [4.792, 6.682, 9.845], [2.961, 4.469, 8.997], [2.878, 5.903, 8.269], [8.554, 7.601, 9.677], [0.759, 0.532, 5.375], [5.803, 4.938, 5.917], [9.678, 7.114, 7.369], [4.993, 5.489, 12.202], [4.299, 1.019, 11.462], [9.866, 4.404, 7.528], [2.958, 8.314, 9.092], [9.6, 1.384, 11.845], [4.779, 7.23, 7.202], [6.358, 0.833, 6.349], [8.637, 0.369, 11.066], [8.28, 4.0, 5.519], [10.03, 7.358, 5.805], [0.396, 3.266, 5.42], [7.738, 0.859, 7.247], [6.307, 4.483, 10.11], [0.888, 8.255, 5.679], [6.811, 3.658, 6.111], [9.55, 7.966, 10.913], [2.385, 9.804, 11.146], [4.859, 0.7, 7.065], [0.054, 3.44, 8.602], [2.902, 7.231, 11.539], [5.949, 2.929, 12.138], [3.263, 0.778, 7.499], [5.833, 3.426, 8.978], [3.073, 4.766, 10.587], [3.914, 7.117, 8.545], [10.159, 9.804, 7.383], [5.804, 1.595, 11.216], [6.037, 6.415, 6.56], [4.265, 3.652, 8.526], [0.465, 3.514, 12.623], [5.924, 1.96, 9.64], [1.622, 3.649, 8.612], [3.947, 6.055, 11.114], [0.844, 1.93, 6.226], [7.196, 6.24, 7.719], [6.655, 10.052, 5.368], [10.175, 5.834, 5.239], [1.651, 1.776, 10.992], [9.347, 6.872, 12.029], [2.39, 1.992, 6.788], [0.603, 8.017, 10.406], [2.876, 0.778, 10.689], [7.415, 8.677, 5.762], [9.059, 9.384, 11.501], [10.02, 3.109, 10.031], [3.163, 0.886, 9.094], [9.21, 0.554, 7.894], [8.287, 7.394, 8.137], [0.249, 2.496, 11.492], [6.299, 2.237, 5.504], [8.869, 8.301, 5.118], [2.183, 8.331, 10.546], [10.222, 1.77, 7.425], [7.562, 5.02, 12.434], [7.064, 0.588, 11.457], [6.239, 4.491, 11.752], [7.6, 8.695, 7.404], [8.989, 0.514, 9.465], [2.43, 9.941, 7.029], [8.43, 6.197, 13.213], [2.792, 2.422, 16.109], [9.834, 0.108, 20.202], [2.909, 9.456, 16.234], [6.322, 8.983, 23.871], [6.416, 4.047, 18.335], [4.245, 8.133, 18.524], [2.824, 8.986, 23.873], [3.0, 2.738, 19.689], [9.806, 5.373, 20.281], [10.027, 9.498, 18.386], [8.044, 2.758, 18.08], [4.568, 6.58, 21.869], [1.146, 3.159, 18.161], [9.816, 8.689, 16.56], [4.566, 2.582, 23.445], [9.82, 6.544, 23.83], [1.07, 9.305, 22.06], [2.82, 3.731, 23.882], [8.102, 5.405, 18.304], [6.318, 1.289, 23.816], [9.845, 2.59, 19.87], [2.82, 10.42, 22.34], [1.062, 1.334, 21.86], [6.322, 10.42, 22.343], [4.566, 1.33, 21.859], [6.691, 8.121, 16.917], [9.821, 10.424, 22.346], [9.822, 8.988, 23.878], [6.309, 5.324, 20.224], [4.571, 9.303, 22.054], [8.07, 1.333, 21.864], [4.572, 7.836, 23.45], [1.208, 1.693, 19.699], [8.096, 1.434, 19.69], [1.068, 2.582, 23.45], [3.047, 3.737, 17.516], [6.315, 3.731, 23.873], [0.888, 6.646, 19.634], [8.038, 6.605, 19.867], [9.819, 4.027, 18.328], [8.073, 7.836, 23.45], [4.714, 0.174, 18.121], [6.318, 5.171, 22.349], [2.819, 5.172, 22.355], [4.627, 6.598, 19.754], [9.674, 4.029, 16.359], [1.071, 7.838, 23.455], [9.818, 1.292, 23.82], [6.371, 2.648, 19.95], [4.748, 5.372, 18.224], [6.443, 7.853, 19.822], [9.82, 5.174, 22.356], [8.073, 6.582, 21.868], [2.854, 9.634, 18.164], [1.381, 8.403, 18.82], [6.325, 0.114, 20.208], [8.071, 4.056, 22.063], [8.074, 9.305, 22.057], [2.746, 5.859, 20.12], [2.82, 6.543, 23.826], [4.869, 2.79, 17.872], [2.816, 1.289, 23.811], [1.069, 4.058, 22.068], [6.323, 6.54, 23.82], [6.232, 9.311, 18.461], [0.386, 5.805, 17.967], [4.566, 4.053, 22.058], [8.068, 2.585, 23.45], [9.818, 3.733, 23.882], [4.657, 1.581, 19.673], [2.859, 0.19, 20.13], [1.066, 6.585, 21.872], [1.06, 0.391, 18.11], [1.428, 5.251, 13.925], [0.577, 1.924, 15.605], [1.155, 8.954, 14.812], [8.87, 6.407, 16.255], [3.121, 5.234, 16.213], [6.531, 4.832, 16.321], [7.513, 7.158, 14.119], [8.064, 10.356, 18.25], [4.497, 0.967, 15.53], [4.976, 6.435, 16.096], [7.801, 9.594, 15.118], [9.493, 7.87, 19.457], [7.87, 3.013, 15.191]]}, "structure_after_r2SCAN": {"cell_angstrom": [10.5, 10.5, 29.0], "elements": "Si O O Si O O Si O O O O O O O O O O O Si Si O Si O O O O Si Si O O Si O O Si Si O Si O Si Si O O O O Si Si O O O O O O O Si Si O O O Si Si Si O O Si O O O Si O O O Si O O O O Hf O O O O Hf O O O O Hf O O O O O O Hf O Hf O O Hf O O O O Hf Hf Hf Hf Hf O Hf Hf Hf Hf O Hf Hf Hf O Hf O O O O Hf O Hf O O O O O O O O O O Hf O O Hf O Hf O O O Tl Tl Tl La O O O O Tl La Tl O Tl", "tags": "00100110100011011001000010011011101100100111100001101101110010010111010111121121111211222212122221221222112121112122112211122111221212221122211211111111111111", "positions_angstrom": [[9.808, 4.388, 5.913], [6.827, 3.411, 7.707], [9.715, 5.373, 14.123], [0.954, 9.727, 6.361], [6.502, 7.398, 5.365], [4.808, 6.653, 9.818], [2.971, 4.477, 9.011], [2.878, 5.903, 8.269], [8.576, 7.567, 9.671], [0.759, 0.532, 5.375], [5.803, 4.938, 5.917], [9.678, 7.114, 7.369], [5.076, 5.473, 12.166], [4.318, 0.946, 11.432], [9.866, 4.404, 7.528], [2.956, 8.302, 9.097], [9.625, 1.377, 11.838], [4.779, 7.23, 7.202], [6.358, 0.833, 6.349], [8.672, 0.35, 11.074], [8.28, 4.0, 5.519], [10.03, 7.358, 5.805], [0.396, 3.266, 5.42], [7.738, 0.859, 7.247], [6.357, 4.442, 10.111], [0.888, 8.255, 5.679], [6.811, 3.658, 6.111], [9.555, 7.904, 10.946], [2.354, 9.777, 11.125], [4.859, 0.7, 7.065], [0.063, 3.482, 8.633], [2.956, 7.215, 11.535], [5.942, 2.883, 12.115], [3.263, 0.778, 7.499], [5.834, 3.406, 8.994], [3.107, 4.755, 10.591], [3.914, 7.117, 8.545], [10.159, 9.804, 7.383], [5.815, 1.548, 11.206], [6.037, 6.415, 6.56], [4.265, 3.652, 8.526], [0.562, 3.558, 12.552], [5.909, 1.93, 9.622], [1.628, 3.668, 8.594], [3.995, 6.036, 11.125], [0.844, 1.93, 6.226], [7.196, 6.24, 7.719], [6.655, 10.052, 5.368], [10.175, 5.834, 5.239], [1.657, 1.744, 10.94], [9.298, 6.845, 12.062], [2.39, 1.992, 6.788], [0.611, 7.921, 10.422], [2.881, 0.74, 10.685], [7.415, 8.677, 5.762], [9.118, 9.366, 11.459], [10.022, 3.094, 10.03], [3.173, 0.858, 9.083], [9.21, 0.554, 7.894], [8.287, 7.394, 8.137], [0.281, 2.486, 11.498], [6.299, 2.237, 5.504], [8.869, 8.301, 5.118], [2.183, 8.286, 10.564], [10.222, 1.77, 7.425], [7.658, 4.882, 12.431], [7.091, 0.558, 11.415], [6.3, 4.438, 11.768], [7.6, 8.695, 7.404], [8.995, 0.51, 9.456], [2.43, 9.941, 7.029], [8.527, 6.028, 13.289], [4.208, 2.011, 16.148], [11.192, -0.065, 20.203], [4.222, 9.007, 16.297], [7.647, 8.784, 23.903], [7.713, 3.876, 18.325], [5.582, 7.881, 18.568], [4.149, 8.787, 23.905], [4.283, 2.524, 19.625], [11.12, 5.153, 20.295], [11.342, 9.252, 18.457], [9.375, 2.596, 18.059], [5.893, 6.382, 21.9], [2.413, 2.806, 17.991], [11.086, 8.459, 16.626], [5.892, 2.384, 23.477], [11.145, 6.345, 23.862], [2.395, 9.106, 22.092], [4.145, 3.532, 23.914], [9.45, 5.225, 18.31], [7.643, 1.091, 23.848], [11.186, 2.422, 19.837], [4.146, 10.221, 22.371], [2.388, 1.136, 21.892], [7.647, 10.222, 22.375], [5.891, 1.131, 21.891], [8.041, 7.974, 16.996], [11.147, 10.226, 22.378], [11.147, 8.789, 23.909], [7.64, 5.106, 20.219], [5.896, 9.104, 22.086], [9.396, 1.135, 21.895], [5.897, 7.638, 23.481], [2.506, 1.454, 19.7], [9.428, 1.284, 19.698], [2.393, 2.384, 23.482], [4.376, 3.467, 17.485], [7.64, 3.532, 23.904], [2.228, 6.415, 19.713], [9.371, 6.377, 19.916], [11.176, 3.859, 18.266], [9.398, 7.638, 23.482], [6.016, -0.063, 18.16], [7.644, 4.972, 22.38], [4.144, 4.973, 22.387], [5.947, 6.337, 19.802], [10.915, 4.087, 16.258], [2.396, 7.64, 23.486], [11.143, 1.093, 23.852], [7.695, 2.447, 19.955], [5.929, 5.078, 18.294], [7.772, 7.626, 19.869], [11.145, 4.975, 22.388], [9.399, 6.384, 21.899], [4.178, 9.368, 18.217], [2.705, 8.18, 18.901], [7.644, -0.076, 20.234], [9.396, 3.858, 22.094], [9.4, 9.107, 22.089], [4.076, 5.644, 20.21], [4.146, 6.345, 23.858], [6.225, 2.542, 17.856], [4.141, 1.09, 23.842], [2.395, 3.859, 22.1], [7.649, 6.342, 23.852], [7.546, 9.108, 18.57], [1.902, 5.499, 18.055], [5.891, 3.855, 22.089], [9.394, 2.386, 23.481], [11.143, 3.535, 23.914], [5.975, 1.383, 19.698], [4.17, -0.016, 20.144], [2.391, 6.386, 21.904], [2.396, 0.127, 18.087], [1.924, 4.652, 14.365], [2.071, 1.41, 15.777], [2.453, 8.372, 14.971], [9.791, 6.293, 16.253], [4.418, 4.894, 16.124], [7.757, 4.76, 16.421], [7.563, 6.889, 14.226], [9.387, 10.164, 18.288], [5.99, 0.725, 15.673], [6.07, 6.408, 16.17], [9.171, 9.707, 15.44], [10.819, 7.641, 19.503], [9.094, 2.98, 15.085]]}, "run_times": ["melt and quench of 2 cells with the learned potential PET-MAD, 64 runs (158 atoms): 2,806 to 4,915 s each on 4 vCPUs (AMD EPYC, Intel Xeon).", "r²SCAN relaxation, 125 runs (158 atoms): 82 to 870 s each on 16 vCPUs (AMD EPYC, Intel Xeon).", "HSE06 single point, 4 runs (158 atoms): 416 to 994 s each on 16 vCPUs (AMD EPYC, Intel Xeon)."]}